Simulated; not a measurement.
{"formula": "SiC", "space_group": "P6_3mc", "property": "point defect", "of": {"defect": "Al on Si's site"}, "method": {"name": "r²SCAN supercell at one k-point, searched from several starting structures in PBEsol, corrected for its size, and set against HSE06's band edges, with the energies of the states that are stable or nearly so from a larger supercell of 156 atoms", "program": "VASP 6.6.1, with our DFT code for the band edges and the permittivity, and pydefect 0.10.1 for the correction", "known_error": "Twenty-four acceptors' levels were 0.26 eV from measured ones on average, and mostly too deep; formation energies were 0.5 eV off for Schottky and Frenkel pairs, nearly all in halides, and a like calculation of neutral oxygen vacancies was 0.8 eV off; those tests had no larger supercell, with which 21 acceptors' error fell from 0.22 to 0.16 eV."}, "notes": ["Charges from +1 to −1 were calculated, in a supercell of 64 atoms whose images lie 9.6 Å apart. There, at one mean-value k-point, away from Γ, VASP relaxed eight defect structures with PBEsol, and then, with r²SCAN, the best at each charge that the defect held. A relaxation stops, often at its first step in the second functional, once it is predicted to gain under 4 meV more in the first or 8 meV in the second, and that gain is counted. One that runs out of steps may have up to 50 meV left. The size correction (after Kumagai and Oba) uses a static permittivity of 9.6 to 10.7 by axis.", "The remaining notes are on the crystal's structure and ground state.", "The gap in r²SCAN is typically 20 to 30% too narrow, by our tests."], "caution": "Some of these results are doubtful; see the notes after them.", "values": {"host_band_gap_eV": 3.16, "stable_charges": [0, -1], "transition_levels": [{"charges": "0/-1", "above_valence_band_eV": 0.16, "below_conduction_band_eV": 3.0, "kind": "shallow acceptor"}], "formation_energy_with_fermi_level_at_valence_band_top_eV": {"0": 1.87, "-1": 2.03}, "formation_energy_with_fermi_level_in_mid_gap_eV": 0.44, "growth_for_these_energies": {"favours_the_defect": "most", "chemical_potentials_from_elements_at_0_K_eV": {"Al": -0.39, "Si": -0.59}, "in_equilibrium_with": ["elemental C", "solid Al₄C₃ from the Materials Project"]}}, "measured": ["Measured on SiC (6H, P63mc): defect level above the valence band 0.28 eV (for Al, acceptor, one of three split levels, electroluminescence).", "Measured on SiC (6H, P63mc): defect level above the valence band 239 meV (for Al, acceptor).", "Measured on SiC (4H, P63mc): defect level above the valence band 200 meV (for Al, acceptor, approximate).", "Measured on SiC (4H, P63mc): defect level above the valence band 0.23 eV (for Al, acceptor).", "Measured on SiC (phase not stated): defect level above the valence band 0.28 eV (for Al, acceptor, optical ionization energy, first of three centers, photoionization).", "Measured on SiC (phase not stated): defect level above the valence band 198 meV (for Al, acceptor, hexagonal site)."], "structure": {"cell": {"a": 3.075, "c": 5.048}, "sites": [["Si", "2b", "1/3", "2/3", 0], ["C", "2b", "1/3", "2/3", 0.3758]], "relaxed_in": "r²SCAN", "starting_structure": "a measured one from the Crystallography Open Database"}, "ground_state": {"method": "r²SCAN", "program": "our DFT code", "energy_above_hull_meV_per_atom": 0, "magnetic_order": "none"}, "notes_on_the_results": {"notes": ["Aligned by the mean electrostatic potential, HSE06's valence-band top lies 0.48 eV below r²SCAN's, and its conduction-band bottom 0.02 eV above r²SCAN's, whose gap is 2.66 eV with the supercell's settings. Unless it is said below, a deep level stays put while those edges move, so its depth changes by that edge's shift.", "With r²SCAN, VASP also relaxed the states that are stable or nearly so in a larger supercell, of 156 atoms whose images lie 12.2 Å apart, and corrected them likewise. That changed their energies by +0.01 eV at −1. The results include those changes, while the structures and any other state's energy are the first cell's. Counting from the valence-band top, the first cell alone gave (0/−1) shallow, about 0.16 eV from the valence-band top by a hydrogen-like model.", "The level (0/−1) is shallow: no deeper state of its hole was found by a search that began in PBEsol, and a hydrogen-like model with a calculated band mass of 1.1 free-electron masses binds it by roughly 0.16 eV.", "At a charge of −1, it has 4 C at 1.98 Å, where Si had 4 C at 1.89 Å.", "With the Fermi level less than 1.14 eV below the conduction-band bottom its energy is below zero, so it would form until it had pushed the Fermi level back.", "Only the nearest neighbours are listed, so longer bonds may be left out. HSE06 often makes so wide a gap too narrow, by a few tenths of an eV or, in the widest, by over 2 eV, so levels may lie further from one edge or both than is given, and one just inside the true gap may be missed. The edges' error also passes into the formation energies of charged states, and of those with a shallow or localised carrier.", "Another form of this crystal is 4 meV per atom lower, so this one may be unstable to a distortion that this supercell can't hold.", "The remaining notes are on the crystal's structure and ground state.", "Another structure of this formula is level with the crystal within the error of its estimate. The estimate rests on a stored DFT result in VASP's r²SCAN, shifted by a fit to the scale of our DFT code's r²SCAN. Only the shift depends on a structure that a learned potential relaxed."]}, "run_times": {"this_property": ["Our DFT code, r²SCAN single point (4 atoms, 320 k-points): 3 s on 4 vCPUs (AMD EPYC).", "Our DFT code, HSE06 single point with band energies (4 atoms, 320 k-points, bands at 1 k-point): 7 s on 16 vCPUs (AMD EPYC).", "Our DFT code, r²SCAN single point with band energies (4 atoms, 600 k-points, bands at 4 k-points): 3 s on 4 vCPUs (AMD EPYC).", "Our DFT code, r²SCAN DFPT Γ-point phonons, permittivity and Born charges with their ground state (4 atoms, 320 k-points, 320-point k-mesh for the density and further k-points of its own for the field's response): 12 s on 4 vCPUs (AMD EPYC).", "pydefect, finite-size charge corrections, 9 runs: 2 to 3 s each on 4 vCPUs (AMD EPYC), summing to 21 s.", "Its runs, timed or not, include those on the perfect crystal, and any on an element, but not those behind its hull of competing phases."]}}